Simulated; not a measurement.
{"formula": "Ti2O3", "space_group": "R-3c", "property": "relaxed structure and ground state", "method": {"name": "revPBE+D3", "program": "dft", "in_general": "The crystal is relaxed with density functional theory in a plane-wave PAW code, using revPBE+D3, with spin. That is revPBE, a GGA functional, with the D3(BJ) correction for dispersion forces. DFT starts from a learned potential's guess (PET-MAD or PET-OMat) where that lies near the starting structure, and from the starting structure too where the guess goes far. A few collinear magnetic orders are tried wherever a moment survives, and the relaxation keeps the starting symmetry unless such an order lowers it. All this is at 0 K, for perfectly ordered crystals, without zero-point energy, spin–orbit coupling or a Hubbard U."}, "values": {"volume_Å3_per_atom": 10.25, "density_g_per_cm3": 4.66, "formation_energy_eV_per_atom": -2.815, "band_gap_eV": 0.0, "magnetic_order": "none"}, "structure": {"cell": {"a": 5.065, "c": 13.839}, "sites": [["Ti", "12c", 0, 0, 0.1549], ["O", "18e", 0.3149, 0, 0.25]], "relaxed_in": "revPBE+D3", "starting_structure": "a measured one from the Crystallography Open Database", "before_relaxation": {"space_group": "R-3c", "cell": {"a": 5.149, "c": 13.642}, "sites": [["Ti", "12c", 0, 0, 0.155], ["O", "18e", 0.317, 0, 0.25]]}}, "measured": ["Measured at an unlisted temperature: a = 5.149 Å and c = 13.642 Å (Zeitschrift für Kristallographie 117, 235, 1962; COD 9008082). The relaxed volume is 1.8% smaller. In the measured cell, the relaxed fractional coordinates put every atom within 0.02 Å of its measured place."], "notes_on_the_results": {"notes": ["Relaxed Ti₂O₃: space group R-3c, 10 atoms in the primitive cell, 10.25 Å³ per atom, 4.66 g/cm³", "Neighbours: Ti has 6 O (3 at 2.00 and 3 at 2.07 Å) [TiO₆ octahedron, angles 84 to 98°]. O has 4 Ti (2 at 2.00 and 2 at 2.07 Å). The shortest Ti–Ti distance is 2.63 Å.", "Formation energy: −2.815 eV per atom, from ω-Ti (space group P6/mmm; revPBE+D3 puts this form 19 meV per atom lower than hcp Ti) and O₂ molecules.", "Magnetism: no moments. No lower state came from starting with parallel or opposed spins.", "Band gap (revPBE+D3): none, so it is a metal. The density of states at the Fermi level, averaged over about 0.1 eV, is 0.37 per eV per atom."]}, "run_times": {"this_calculation": ["revPBE+D3 single point, 10 runs: from 3 s (10 atoms, 6×6×6 k-mesh, light settings) to 28 s (20 atoms, 108 k-points, spin-polarised, light settings) on 4 vCPUs, summing to 2.2 min.", "revPBE+D3 relaxation (10 atoms, 432 k-points, 5 steps): 25 s on 4 vCPUs (AMD EPYC).", "revPBE+D3 single point with band energies (10 atoms, 448 k-points, bands at 247 k-points): 11 s on 4 vCPUs (AMD EPYC).", "s-dftd3, D3 dispersion energies at several volumes (10 atoms): 1 s on 4 vCPUs (AMD EPYC).", "Together these used 11 vCPU-minutes."]}}